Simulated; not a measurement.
{"fragment": "Al(CH3CH(CH2)CH3)(EtCp)", "formula": "AlC11H18", "abbreviations": {"CH3CH(CH2)CH3": "isobutyl, C4H9", "EtCp": "ethylcyclopentadienyl, C7H9"}, "face": "RuAl(100)", "about": "Part of a network of reactions for the thermal atomic layer deposition of RuAl on itself. The slab was cut from the crystal at rev-vdW-DF2's lattice (a = 2.993 Å), and is 8.8 Å thick, with its lowest 57% of atoms held and Al outermost. In rev-vdW-DF2 it had the lowest surface energy of 8 endings of 5 low-index faces that aren't polar, each in its smallest cell, at chemical potentials midway between those of the film's equilibria with its two neighbouring solids. In rev-vdW-DF2's tests of this slab with Cl, CO and an adatom, a finer k-mesh than the energies' moved an energy of adsorption by up to 0.02 eV (0.9%), a wider cell (where the site was the same) by 0.02 eV (0.9%), and more held layers by 0.02 eV (1.2%), where the percentages are of those energies' mean size.", "method": "Plane-wave PAW DFT. rev-vdW-DF2 made the structures and vibrations, from starts that learned potentials proposed, and r²SCAN+rVV10, optB88-vdW and RPBE are single points on those structures. optB88-vdW is close kin to rev-vdW-DF2, so their agreement shows little, and RPBE has no dispersion, so it binds large fragments too weakly. A star marks what is adsorbed. Each fragment is alone in its cell on a clean face, where a film that grows is crowded and rough. Energies are electronic, with no zero-point energy unless they say so. The slab is Al72Ru54, with its lowest 72 atoms held, in a cell of 1.61 nm² by 27.5 Å, with a dipole correction. Its k-mesh is 2×2 shifted for structures and 3×3 for energies, which are extrapolated from a Gaussian smearing of 0.2 eV. Each energy had a search for lower electronic states. rev-vdW-DF2's also tested for a magnet, and the other methods have spin only where it found one. Free molecules and solids were relaxed in rev-vdW-DF2 too, in cells and meshes of their own, and each method has one cutoff for them and the slab. Atoms count as bonded within 1.22 times the sum of their covalent radii plus 0.1 Å, and hollows of different stacking aren't told apart. Wavenumbers are with the slab held still, so by the reduced mass the stretch of a bond to one of its atoms is too low, by up to about half where that atom is much the lighter.", "search": "The learned potential PET-MAD relaxed 112 starts, which were made by docking it at random sites. It then tried 96 changes to the lowest. Another learned potential relaxed 144 more starts. DFT relaxed 4 of the proposed structures.", "known_errors": ["Against 9 binding energies of H, O and small molecules on Ru, Rh and Ir, derived from measurements, the mean absolute error was 0.33 eV (29% of the mean size) in rev-vdW-DF2, 0.49 (43%) in r²SCAN+rVV10, 0.33 (29%) in optB88-vdW and 0.29 (25%) in RPBE. In rev-vdW-DF2, all of them were too strong. RPBE's error is mostly that of NH₃ and two alkanes, which it binds too weakly or not at all. In rev-vdW-DF2, 7 differences between them of over 0.2 eV (0.61 on average) were 25% off, and 100% had the right sign. So rev-vdW-DF2 missed our pass mark (0.2 eV and 25%, with differences under 50% off and 85% right in sign). Trends between faces are barely tested. No measured case had a halogen, a precursor or a large ligand, or was on Mo or a compound.", "In all 26 whole reactions that were checked against tabulated enthalpies (of metal halides, carbonyls and RuO₄), all four methods put the way from the gaseous precursor to the film too far uphill, by a mean 1.6 to 1.9 eV a molecule (47% to 57% of the mean size). Their spread doesn't show this error, and how it's shared among the steps is unknown.", "A random 75 early fragments were searched again, about three times as hard and from another seed. In rev-vdW-DF2 that found a state over 0.1 eV lower (3% of a mean formation energy) in 6 of them, by at most 0.8 eV. The larger ones among them had had about 50 to 65 starts on PET-MAD, where later ones have 112."], "formation_energy_eV": {"reaction": "Al(solid) + 11 CH4(g) → Al(CH3CH(CH2)CH3)(EtCp)* + 13 H2(g)", "rev-vdW-DF2": 8.22, "r²SCAN+rVV10": 9.5, "optB88-vdW": 8.0, "RPBE": 11.54, "range": "3.54 eV, 38% of their mean size (1.50 eV without RPBE)", "signs": "agree"}, "in_rev-vdW-DF2": {"bonded": "Al to 4 Al and 1 Ru; C to 1 Al (×3)", "bonds_to_the_slab_Å": {"Al1–Ru(s)": [2.51], "Al1–Al(s)": [2.53, 2.57, 2.89, 2.93], "C23–Al(s)": [2.28], "C25–Al(s)": [2.26], "C27–Al(s)": [2.12]}, "own_bonds_Å": {"Al1–C2": 1.99, "C2–C5": 1.54, "C5–C7": 1.53, "C5–C11": 1.53, "C15–C19": 1.53, "C19–C22": 1.5, "Al1–C23": 2.13, "C22–C23": 1.51, "Al1–C25": 2.16, "C23–C25": 1.6, "C25–C27": 1.57, "C22–C29": 1.38, "C27–C29": 1.46}, "bader_charge_e": -1.1, "bader_charges_e": {"Al1": 2.0, "C2": -0.65, "C5": 0.08, "C7": 0.02, "C11": 0.01, "C15": 0.02, "C19": 0.05, "C22": -0.16, "C23": -0.78, "C25": -0.79, "C27": -0.49, "C29": -0.12}, "work_function_eV": {"clean": 3.39, "with_it": 3.3}, "d_band_centre_of_the_bonded_atoms_when_clean_eV": -1.23, "largest_move_of_a_slab_atom_Å": 0.35, "poses_and_their_eV_above_it_on_the_structures_mesh": [["Al to 4 Al and 1 Ru; C to 1 Al (×3)", 0.0], ["Al to 4 Al and 1 Ru; C to 1 Al (×3)", 0.03], ["Al to 4 Al and 1 Ru; C to 1 Al", 0.42]], "structure_Å": "Al1 0.00 0.00 1.60; C2 0.77 -0.93 3.19; H3 0.44 -0.44 4.12; H4 1.87 -0.79 3.14; C5 0.46 -2.43 3.27; H6 0.63 -2.89 2.26; C7 1.41 -3.18 4.21; H8 1.31 -2.79 5.24; H9 2.46 -3.04 3.91; H10 1.20 -4.26 4.23; C11 -1.00 -2.69 3.64; H12 -1.69 -2.22 2.92; H13 -1.22 -2.28 4.64; H14 -1.23 -3.77 3.65; C15 -1.33 5.61 3.49; H16 -2.07 5.36 4.26; H17 -0.67 6.39 3.90; H18 -1.86 6.04 2.63; C19 -0.52 4.38 3.08; H20 0.02 3.99 3.96; H21 0.28 4.68 2.37; C22 -1.31 3.24 2.50; C23 -0.66 1.90 2.30; H24 0.00 1.73 3.19; C25 -1.88 0.86 2.23; H26 -1.95 0.28 3.17; C27 -3.15 1.78 2.11; H28 -3.98 1.42 2.73; C29 -2.68 3.11 2.47; H30 -3.37 3.93 2.69; Ru(s) 0.20 -0.13 -0.90; Al(s) 0.23 -2.38 -0.01; Al(s) 0.16 2.14 0.19; Al(s) 2.46 -0.15 0.01; Al(s) -2.08 -0.06 0.17; Al(s) -3.94 1.96 0.15"}, "run_times": ["a search for a fragment's poses with the learned potential PET-MAD (156 atoms): 1,900 s on 16 vCPUs (AMD EPYC).", "relaxations with a learned potential, and not DFT (156 atoms): 32 s on one shared H100.", "rev-vdW-DF2 relaxation of a slab, 5 runs (126 to 156 atoms): 84 to 893 s each on 16 vCPUs (AMD EPYC, Intel Xeon).", "rev-vdW-DF2 single point on a slab, with a search for lower electronic states, 3 runs (126 to 156 atoms): 52 to 442 s each on 16 vCPUs (AMD EPYC).", "r²SCAN+rVV10 single point on a slab, with a search for lower electronic states, 2 runs (126 to 156 atoms): 325 to 378 s each on 16 vCPUs (AMD EPYC, Intel Xeon).", "optB88-vdW single point on a slab, with a search for lower electronic states, 2 runs (126 to 156 atoms): 91 to 184 s each on 16 vCPUs (AMD EPYC, Intel Xeon).", "RPBE single point on a slab, with a search for lower electronic states, 2 runs (126 to 156 atoms): 63 to 84 s each on 16 vCPUs (AMD EPYC).", "rev-vdW-DF2 force constants of an adsorbate by finite differences in the DFT code, 5 runs (156 atoms): 923 to 3,656 s each on 16 vCPUs (AMD EPYC, Intel Xeon)."]}